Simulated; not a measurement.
{"formula": "Cs2LiGdBr6", "space_group": "Fm-3m", "property": "magnetic ordering temperature, exchange couplings and magnons", "method": {"name": "r²SCAN+rVV10 fit to collinear orders' energies, with a classical Monte Carlo", "program": "The DFT code and UppASD 6.0.2", "known_error": "Our tests had too few crystals with such spins to give its error."}, "notes": ["These values belong to the calculated collinear order, which may well not be the real one, and another order would have others.", "The couplings are from the energies of collinear orders, with the relaxed crystal held. 8 runs were made, in cells of up to 40 atoms. The k-meshes have 9 to 18 points.", "The model leaves out anisotropy, which can hold a collinear order against a small gain.", "The Curie–Weiss temperature is much rougher than an ordering temperature, and can have the wrong sign where couplings compete.", "A coupling's neighbours are the number of such pairs that an atom of its first site has, on average.", "With the same couplings, quantum spins S would have mean-field and Curie–Weiss temperatures (S + 1)/S times as large as these classical ones.", "The model leaves out the spins' dipolar energy, which matters where they order at a few kelvin.", "The remaining notes are on the crystal's structure and ground state.", "The gap of a halide in r²SCAN+rVV10 is typically 25 to 35% too narrow, by our tests.", "r²SCAN+rVV10 can choose the wrong magnetic order, or give one to a crystal that really has none."], "caution": "Some of these results are doubtful; see the notes after them.", "structure": {"cell": {"a": 11.004}, "sites": [["Cs", "8c", 0.25, 0.25, 0.25], ["Li", "4a", 0, 0, 0], ["Gd", "4b", 0.5, 0.5, 0.5], ["Br", "24e", 0.2457, 0, 0]], "relaxed_in": "r²SCAN+rVV10", "starting_structure": "a calculated one from the Open Quantum Materials Database"}, "values": {"curie_temperature_K": null, "mean_field_temperature_K": null, "curie_weiss_temperature_K": -0.62, "model_keeps_the_order": false, "magnon_bandwidth_meV": null, "mean_spins_with_what_they_induce_μB": {"Gd": 7.0}, "chief_couplings": [{"pair": "Gd–Gd", "distance_Å": 7.78, "neighbours": 12, "J_meV": -0.01}]}, "ground_state": {"method": "r²SCAN+rVV10", "program": "dft", "energy_above_hull_meV_per_atom": 0, "magnetic_order": "ferromagnetic", "kind_of_order_is_decided_in_this_method": false}, "notes_on_the_results": {"notes": ["They are fitted to E = −Σ J e·e over pairs of unit vectors, so a positive J favours parallel spins. There is 1 coupling, out to 7.8 Å, which takes in those of longer bonds. The fit misses the energies by 0.00 meV per spin, where those energies span 0.11 meV per spin. One of the orders lies 0.10 meV per spin below the calculated order.", "All of one atom's couplings add up to: Gd −0.16 meV.", "Cooled in UppASD, the model ends in a spiral or canted state, 0.11 meV per spin below this order. In that state the Gd–Gd pairs at 7.78 Å that are parallel in this order have a mean cosine of −0.33.", "In a classical Monte Carlo (UppASD) the cooled state orders at 0.07 K, against 0.21 K in mean field. Since that state isn't the collinear order that was calculated, neither of its temperatures is given as a value. In one direction its order has next to no stiffness, since its layers or chains are hardly coupled or since couplings cancel, and a lone layer or chain of such spins never quite orders. So the Monte Carlo's figure is only an estimate: the temperature at which the order spreads across the finite sample that was simulated, or across one of its layers. Whether and where the real crystal orders would depend on its anisotropy and on quantum fluctuations, which are left out.", "The remaining notes are on the crystal's structure and ground state.", "The magnetic order is undecided, since the lowest states are too close to rank with confidence. The spins lie 7.8 Å or more apart and hardly couple, so they would be paramagnetic at all but the lowest temperatures."]}, "run_times": {"this_property": ["r²SCAN+rVV10 single point, 4 runs (20 atoms, spin-polarised): from 34 s to 41 s (both of those: 18 k-points) on 4 vCPUs (Intel Xeon), summing to 2.5 min.", "r²SCAN+rVV10 single point, 4 runs (40 atoms, 9 k-points, spin-polarised): 11 to 38 s each on 16 vCPUs (Intel Xeon), summing to 92 s.", "UppASD, classical Heisenberg Monte Carlo temperature scan with the model's ground state (1 spin and 6 couplings per cell, supercells of some thousands of spins): 40 s on 16 vCPUs (AMD EPYC).", "Together these used 45 vCPU-minutes."]}}